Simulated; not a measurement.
{"formula": "Ti6IrC4", "space_group": "Cmcm", "property": "orbital make-up of the electronic states", "method": {"name": "r²SCAN, with Löwdin's projections of the states", "program": "our DFT code", "known_error": "In our tests on 61 crystals, our DFT code and VASP agreed within 0.05 eV on a centre and 1 point on a share nine times in ten, but another choice of orbitals often changes a share by 10 to 60% of itself, and typically moves a centre by 0.1 eV, or by 0.3 for an early metal's d and 0.7 for a metal's p."}, "notes": ["Our DFT code projects the states on free atoms' orbitals, made orthogonal by Löwdin's method, and our own script averages over energy, so counts and shares are approximate.", "A shell's centre is the mean energy of the middle 80% of its filled states, over all its element's atoms, and its marks are the means around their 10% and 90% points. Its count includes its share of the bonds, so a formally empty shell has one too.", "Energies are from the Fermi level, and states are counted down to −12 eV, or −17 for Ti 3d and C 2p. A shell may have gaps between its marks, so its centre is a mean and needn't be a level. Weight in a distant band can pull a mark far out, and the centre too.", "Densities of states are of both spins, and are converged to about 5%, except beside narrow peaks and in dips. Those at the Fermi level are averaged over about 0.1 eV, so beside a steep edge they take in its tail.", "The rest of the states lies in shells that aren't named, such as most elements' outer s, or in no orbital, as between the atoms. Most metals' empty p shells aren't projected on, so their neighbours' counts and shares take in part of that weight.", "These states are calculated without spin–orbit coupling, which would split Ir 5d."], "structure": {"cell": {"a": 3.074, "b": 10.354, "c": 16.464}, "sites": [["Ti", "4a", 0, 0, 0], ["Ti", "4c", 0, 0.1515, 0.25], ["Ti", "8f", 0, 0.2761, 0.5776], ["Ti", "8f", 0, 0.4593, 0.1482], ["Ir", "4c", 0, 0.8391, 0.25], ["C", "8f", 0, 0.0917, 0.121], ["C", "8f", 0, 0.3613, 0.039]], "relaxed_in": "r²SCAN", "starting_structure": "a calculated one from the Alexandria database"}, "values": {"filled_shells": {"Ti 3d": {"electrons_per_atom": 2.8, "centre_eV": -2.56, "lower_mark_eV": null, "upper_mark_eV": -0.4}, "Ir 5d": {"electrons_per_atom": 8.0, "centre_eV": -3.26, "lower_mark_eV": -4.5, "upper_mark_eV": -1.9}, "C 2p": {"electrons_per_atom": 3.4, "centre_eV": -3.06, "lower_mark_eV": -4.8, "upper_mark_eV": -1.7}}, "states_at_the_fermi_level_per_eV_per_atom": 0.26, "mean_states_per_eV_per_atom_in_ranges_from_the_fermi_level": {"−1.5 to 0 eV": 0.39, "−0.3 to 0 eV": 0.52, "0 to 0.3 eV": 0.23, "0 to 1.5 eV": 0.38}, "shares_at_the_fermi_level_percent": {"Ti 3d": 74, "C 2p": 9, "Ir 5d": 6, "the rest": 12}, "states_at_the_fermi_level_per_eV_per_atom_of_its_element": {"Ti 3d": 0.35, "Ir 5d": 0.17, "C 2p": 0.062}}, "ground_state": {"method": "r²SCAN", "program": "our DFT code", "energy_above_hull_meV_per_atom": 36, "magnetic_order": "none"}, "notes_on_the_results": {"notes": ["Part of Ti 3d lies far down, among the s bands, which pull its lower mark down to −6.7 eV, so that isn't given as a value.", "Within 1.5 eV of the Fermi level the density of states, per eV and atom and averaged over about 0.1 eV, is highest (0.67) at −0.30 eV. It stays above half of that from −0.88 to −0.03 eV. Within 1.5 eV of the Fermi level it is lowest (0.17) at −1.15 eV."]}, "run_times": {"this_property": ["Our DFT code, r²SCAN single point with density of states (22 atoms, 432 k-points, 1,936-point k-mesh for the density of states): 65 s on 16 vCPUs (AMD EPYC)."]}}